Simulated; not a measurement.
{"formula": "Ni2Zn3Ge", "space_group": "Fd-3m", "property": "surface energy and work function", "of": {"face": "(1 1 0)", "terminations": ["NiZn2, with Ge at 0.52 Å beneath it as cut", "Ni2Zn2Ge, with NiZn2 at 1.38 Å beneath it as cut"]}, "method": {"name": "r²SCAN on a slab", "program": "dft", "known_error": "In our r²SCAN tests, work functions were 0.2 eV too low on average and up to 0.7 (37 faces of 16 crystals), and five elements' mean surface energies within 21% of measurement; compounds' are untested."}, "notes": ["The slab has no spin, so any moment that Ni would take up at the face is left out.", "The surface stress is rough: in our test on one face of a metal, it went from 0.8 to 1.9 N/m with the mesh and the thickness.", "The cut breaks 24.5 Zn–Zn (2.80 to 2.87 Å), 14.7 Ni–Zn (2.47 to 2.79 Å), 9.8 Ni–Ge (2.36 Å), 7.3 Ni–Ni (2.69 Å) and 7.3 Zn–Ge (2.80 Å) bonds per nm², for the two new faces together.", "The slab's two sides differ, so its energy and stress are their means, and any pair of numbers is in the order of the terminations.", "The slab is bare and stoichiometric. A learned potential (PET-OMat) chose its cut and starting positions, from which r²SCAN relaxed it, with its middle held. A reconstruction may have been missed, and no other thickness was tried."], "structure": {"origin_choice": 2, "cell": {"a": 10.756}, "sites": [["Ni", "32e", 0.2136, 0.2136, 0.2136], ["Zn", "48f", 0.441, 0.125, 0.125], ["Ge", "16c", 0, 0, 0]], "relaxed_in": "r²SCAN", "starting_structure": "a calculated one from the Materials Project", "slab": {"atoms": 72, "thickness_A": 11.4, "surface_cell": {"a": 7.61, "b": 10.76, "gamma": 90.0}}}, "values": {"mean_surface_energy_J_per_m2": 1.43, "work_function_eV": [4.45, 4.6], "mean_tensile_surface_stress_averaged_over_directions_N_per_m": 1.4, "outer_atoms_move_out_from_slab_middle_A": [{"Ni": -0.17, "Zn": -0.27}, {"Ni": -0.19, "Zn": {"least": -0.21, "greatest": -0.07}, "Ge": 0.21}]}, "ground_state": {"method": "r²SCAN", "program": "dft", "energy_above_hull_meV_per_atom": 13, "magnetic_order": "none"}, "notes_on_the_results": {"notes": ["Another cut of this face gives 1.51 J/m², as the mean of its two sides."]}, "run_times": {"this_property": ["The learned potential PET-OMat, first guess at the structure, which DFT may not use (24 atoms): 14 s on 4 vCPUs (AMD EPYC).", "The learned potential PET-OMat, screening and relaxations of candidate slabs, 4 runs: from 84 s (at most 112 atoms, 1 face) to 2.8 min (at most 139 atoms, 3 faces) on 16 vCPUs, summing to 9.8 min.", "r²SCAN relaxation in a fixed cell (48 atoms, 25 k-points, cell with vacuum, 4 steps): 5.0 min on 4 vCPUs (Intel Xeon Platinum 8175M).", "r²SCAN relaxation in a fixed cell (48 atoms, 25 k-points, cell with vacuum, 5 steps): 6 s on one H100 GPU.", "r²SCAN relaxation in a fixed cell, 5 runs (cell with vacuum): from 31 s (48 atoms, 25 k-points, 4 steps) to 3.0 min (72 atoms, 20 k-points, 5 steps) on 16 vCPUs (AMD EPYC), summing to 7.5 min.", "r²SCAN single point, 8 runs: from 42 s (48 atoms, 64 k-points, cell with vacuum) to 3.8 min (48 atoms, 440 k-points) on 16 vCPUs, summing to 17 min.", "r²SCAN single point, 3 runs: from 2.5 min (24 atoms, 704 k-points) to 5.3 min (24 atoms, 832 k-points) on 4 vCPUs, summing to 12 min.", "Together these used 10 vCPU-hours and 6 s of an H100.", "These runs were for 7 cuts of its faces together."]}}